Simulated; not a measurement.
{"case": "Ge in place of Ga at the interface of Pd(001) on GaAs(001)", "method": "The results below are calculated by density functional theory, and not measured. Each follows the name of its functional. The learned potential PET-MAD relaxed 66 starting structures. From its lowest and displacements of the best, r²SCAN in our DFT code (PAW, 500 eV, Gaussian smearing of 0.1 eV) relaxed 13 to 0.02 eV/Å on a shifted 3×3 k-mesh, and gave the listed sites' values on 5×5. The slab has a dipole correction. Its two ends are held, at the distance that PET-MAD's relaxation or else the clean cell gave, unless r²SCAN's stress across it was over 0.3 GPa and so reset that. HSE06, also in our DFT code, ran on the whole cell at r²SCAN's structures. Its value is its difference from r²SCAN on 2×2, added to r²SCAN's. Taking that on 2×2 with another shift instead moves the energies and shifts that are given by up to 0.03 eV. For 3 of HSE06's sites our DFT code warned that a state with a gap or unpaired electrons might lie lower, which wasn't pursued. Band edges are the bulk crystal's in the same functional, placed in the cell by the potential at its atoms. For the lower density, only each region's lowest site, and any undistorted rival of a distorted one, were relaxed again by r²SCAN in a wider cell, with spin where they had it and values on 3×3. The meshes leave a change of under about 0.03 eV between the densities unresolved. A site has spin only where a moment is given. Nothing has spin–orbit coupling.", "check_against_measurements": "Too few measurements were found to check this method on compounds: r²SCAN missed 5 measured shifts of the barrier, all but one by hydrogen at an unknown density, by 0.06 eV (root mean square), against 0.14 eV for guessing no change. At contacts on Si and Ge the same method failed its checks of both segregation energies and shifts. No measurement tested a segregation or partition energy at a contact on a compound, which site is lowest, the barriers themselves, or any value in HSE06 or at the lower density.", "numerical_checks": "In 24 cases at contacts, r²SCAN single points in VASP came within 0.08 eV of our DFT code's for one segregation energy each and any shift, and a finer k-mesh moved those by up to 0.04 eV. A longer search found no lower site for that energy but for a form of Se in Si that only a dense sheet can take. A slab thinner by a fifth moved four dopants' energies at one contact by up to 0.07 eV from the semiconductor's interior and 0.13 eV from the metal's.", "limits": "This is one ordered interface at 0 K, with one dopant atom in each cell. It has no steps, dislocations, vacancies, clusters or second phases, which can dominate a real sample, and nothing tests whether so much of the dopant would dissolve.", "interface": "Calculated figures here are r²SCAN's, unless another method is named. Pd (fcc, space group Fm-3m, with a = 3.91 Å before straining) is laid with its (001) face on GaAs(001), and its [1 0 0] direction along the semiconductor's [1 1 0]. The semiconductor has r²SCAN's own lattice, and the contact is strained to fit it, by +2.5% both along that direction and across it. This orientation was picked because it fits a small cell, and needn't be the one in which a real film grows. The GaAs ends in a plane of 4 Ga. The next plane has 8 Pd, and the one over it 8 Pd. The bonds from the semiconductor to the contact, up to 1.2 times the sum of the covalent radii, are 16 Ga–Pd of 2.49 to 2.51 Å and 2 As–Pd of 2.73 Å. The slab has 30 Å of the semiconductor under 15 Å of the contact. The contact's far face is held on the strained crystal's sites, and is bare. The clean slab is calculated without spin, though r²SCAN would give the contact moments of up to 0.5 μB an atom, which the real metal lacks. Hydrogen closes 6 of the 8 bonds of the semiconductor's far face, and lone pairs fill the rest. The learned potential PET-MAD searched over where each crystal ends and how the two lie, with single atoms of Pd added or removed, and r²SCAN relaxed 3 of its lowest structures. The lowest that stayed abrupt was taken, with chemical potentials in the middle of their range. Short anneals with that potential then found no lower arrangement of the same atoms. The search may have missed a lower structure, and kept only abrupt ones, so any mixing or further reaction of the two crystals is left out. The structure wasn't compared with a measured one.", "definitions": "The segregation energy is that of the cell with Ge on the lowest site found at the interface, less that with it on the lowest found in one side's interior, both in place of Ga. It is negative where the dopant prefers the interface, which reaches from about 3.9 Å under the boundary to 3.6 Å over it. The boundary is the height at which GaAs, below, meets Pd. The energies in sites count from that lowest site at the interface. Every cell is neutral and has one dopant, so in an interior too the dopants form a sheet. Its carriers can pass to the other side, 1 to 2 nm away, so that reference isn't a bulk crystal's at a set Fermi level. The shift is the doped cell's barrier for electrons less the clean cell's, from the electrostatic potential at the deep atoms of each side, so that it includes any band bending in the first 1 to 2 nm. The barrier for holes changes by as much the other way. A barrier lies between the Fermi level and a band edge of bulk GaAs, and is negative where the Fermi level is in that band. It wasn't tried in place of As or Pd or as an interstitial, where it may lie lower.", "warnings": ["HSE06 had a coarse k-mesh here, on which other contacts' shifts were up to about 0.1 eV off.", "Some of these results are doubtful; see the notes after them."], "dopant_density_in_1e14_per_cm2": 1.56, "segregation_energy_eV": {"from the interior of GaAs": {"r2SCAN": -1.29, "HSE06": -1.37}}, "electron_barrier_shift_eV": {"r2SCAN": -0.04, "HSE06": -0.05}, "lowest_site_at_the_interface": {"relaxed_in": "r2SCAN", "place": "the first atomic layer of GaAs", "sort": "in place of Ga", "height_over_the_boundary_A": -0.7, "neighbours": "4 Pd at 2.44 to 2.51 Å and 2 As at 2.50 to 2.57 Å", "replaces_atom": 82}, "barriers_eV": {"r2SCAN": {"clean": {"for electrons": 0.55, "for holes": 0.41}, "doped": {"for electrons": 0.51, "for holes": 0.45}}, "HSE06": {"clean": {"for electrons": 0.79, "for holes": 0.56}, "doped": {"for electrons": 0.74, "for holes": 0.61}}}, "at_a_lower_density_in_r2SCAN": {"dopant_density_in_1e14_per_cm2": 0.78, "segregation_energy_eV": {"from the interior of GaAs": -1.16}, "electron_barrier_shift_eV": -0.02, "neighbours_at_the_interface": "4 Pd at 2.44 to 2.51 Å and 2 As at 2.49 to 2.55 Å"}, "sites": [{"relaxed_in": "r2SCAN", "place": "the interior of GaAs", "sort": "in place of Ga", "height_over_the_boundary_A": -15.0, "neighbours": "4 As at 2.50 to 2.51 Å", "replaces_atom": 39, "counts_as_the_interface": false, "energy_eV": {"r2SCAN": 1.29, "HSE06": 1.37}, "raises_the_upper_ends_levels_against_the_lowers_by_eV": {"r2SCAN": 0.95}}, {"relaxed_in": "r2SCAN", "place": "the seventh atomic layer of GaAs", "sort": "in place of Ga", "height_over_the_boundary_A": -9.3, "neighbours": "4 As at 2.47 to 2.48 Å", "replaces_atom": 43, "counts_as_the_interface": false, "energy_eV": {"r2SCAN": 1.09}, "raises_the_upper_ends_levels_against_the_lowers_by_eV": {"r2SCAN": 0.9}}, {"relaxed_in": "r2SCAN", "place": "the third atomic layer of GaAs", "sort": "in place of Ga", "height_over_the_boundary_A": -3.8, "neighbours": "4 As at 2.44 to 2.46 Å", "replaces_atom": 100, "counts_as_the_interface": true, "energy_eV": {"r2SCAN": 0.54, "HSE06": 0.53}, "electron_barrier_shift_eV": {"r2SCAN": -0.34, "HSE06": -0.42}}, {"relaxed_in": "r2SCAN", "place": "the first atomic layer of GaAs", "sort": "in place of Ga", "height_over_the_boundary_A": -0.7, "neighbours": "4 Pd at 2.44 to 2.51 Å and 2 As at 2.50 to 2.57 Å", "replaces_atom": 82, "counts_as_the_interface": true, "energy_eV": {"r2SCAN": 0.0, "HSE06": 0.0}, "electron_barrier_shift_eV": {"r2SCAN": -0.04, "HSE06": -0.05}}], "change_in_an_electrons_potential_energy": {"about": "In r²SCAN, with the dopant on that lowest site: the median over the other atoms in slices of 4 Å, against the deep atoms of GaAs.", "height_over_the_boundary_A": [-30, -26, -22, -18, -14, -10, -6, -2, 2, 6, 9, 14], "eV": [0.0, 0.0, 0.0, 0.0, 0.0, 0.0, 0.0, 0.0, 0.04, 0.04, 0.04, 0.04]}, "structures": {"about": "Cartesian positions in Å, both relaxed in r²SCAN. The doped one has the lowest site at the interface, and began from PET-MAD's relaxed structure. Atoms count from 1.", "cell": [[8.0141, 0.0, 0.0], [0.0, 8.0141, 0.0], [0.0, 0.0, 60.3954]], "boundary_z": 38.11, "held_atoms": [1, 2, 8, 9, 15, 16, 22, 23, 29, 30, 31, 32, 33, 34, 123, 124, 129, 130, 135, 136, 141, 142, 147, 148, 153, 154, 159, 160, 165, 166], "clean": ["As 1.993 0.056 7.398", "Ga 4.170 4.029 9.005", "As 3.997 6.028 10.418", "Ga 6.000 1.987 11.835", "As 6.000 4.011 13.237", "Ga 8.012 0.005 14.670", "As 8.003 2.008 16.088", "As 1.992 3.876 7.787", "Ga 3.823 0.022 9.005", "As 3.997 2.021 10.418", "Ga 6.000 6.035 11.837", "As 6.000 0.005 13.268", "Ga 7.995 4.012 14.670", "As 8.003 6.015 16.088", "As 6.001 7.883 7.787", "Ga 7.829 4.029 9.005", "As 8.004 6.028 10.418", "Ga 1.993 2.028 11.837", "As 1.993 4.012 13.269", "Ga 3.988 0.005 14.670", "As 3.997 2.009 16.088", "As 6.000 4.062 7.398", "Ga 0.164 0.022 9.005", "As 8.004 2.021 10.418", "Ga 1.993 5.994 11.836", "As 1.993 0.004 13.238", "Ga 4.006 4.012 14.670", "As 3.997 6.016 16.088", "H 1.991 6.561 7.277", "H 1.995 4.652 6.500", "H 1.991 2.508 7.155", "H 6.002 6.514 7.157", "H 6.001 0.644 6.500", "H 6.000 2.554 7.277", "Ga 1.993 6.013 17.504", "As 1.993 0.005 18.920", "Ga 3.997 4.012 20.340", "As 3.995 6.015 21.758", "Ga 6.001 2.008 23.172", "As 6.001 4.011 24.589", "Ga 8.000 0.004 26.012", "As 7.997 2.008 27.430", "Ga 1.994 6.014 28.832", "As 1.994 0.004 30.244", "Ga 3.975 4.011 31.685", "Ga 1.993 2.011 17.505", "As 1.993 4.012 18.924", "Ga 3.995 0.005 20.340", "As 3.995 2.008 21.758", "Ga 6.001 6.015 23.173", "As 6.001 0.004 24.589", "Ga 7.999 4.011 26.012", "As 7.997 6.015 27.430", "Ga 1.994 2.008 28.832", "As 1.994 4.011 30.244", "Ga 3.975 0.004 31.685", "Ga 6.000 6.018 17.506", "As 6.000 0.005 18.926", "Ga 8.004 4.012 20.340", "As 8.006 6.015 21.758", "Ga 1.994 2.008 23.179", "As 1.994 4.011 24.599", "Ga 4.002 0.004 26.012", "As 4.005 2.008 27.430", "Ga 6.001 6.015 28.863", "As 6.001 0.004 30.288", "Ga 0.013 4.011 31.685", "Ga 6.000 2.006 17.506", "As 6.000 4.012 18.922", "Ga 8.006 0.005 20.340", "As 8.006 2.008 21.758", "Ga 1.994 6.015 23.179", "As 1.994 0.004 24.598", "Ga 4.002 4.011 26.012", "As 4.005 6.015 27.430", "Ga 6.001 2.008 28.863", "As 6.001 4.011 30.288", "Ga 0.013 0.004 31.685", "As 3.958 6.014 33.103", "Ga 6.001 2.007 34.446", "As 6.001 4.011 35.834", "Ga 7.901 0.003 37.393", "Pd 1.994 4.010 38.749", "Pd 0.041 4.011 40.828", "Pd 6.001 4.011 42.706", "Pd 7.985 2.007 38.900", "Pd 6.001 2.007 40.862", "Pd 3.982 2.007 42.709", "As 3.958 2.007 33.103", "Ga 6.001 6.014 34.446", "As 6.001 0.004 35.834", "Ga 7.901 4.011 37.393", "Pd 1.994 0.004 38.749", "Pd 0.041 0.004 40.828", "Pd 6.001 0.004 42.706", "Pd 7.985 6.014 38.901", "Pd 6.001 6.014 40.862", "Pd 3.982 6.014 42.709", "As 0.030 6.014 33.103", "Ga 1.994 2.007 34.602", "As 1.994 4.011 36.028", "Ga 4.101 0.003 37.393", "Pd 6.001 4.011 38.994", "Pd 3.948 4.011 40.828", "Pd 1.994 4.011 42.726", "Pd 4.018 2.007 38.900", "Pd 1.994 2.007 40.792", "Pd 0.006 2.007 42.709", "As 0.030 2.007 33.103", "Ga 1.994 6.014 34.602", "As 1.994 0.004 36.028", "Ga 4.101 4.011 37.393", "Pd 6.001 0.004 38.994", "Pd 3.948 0.004 40.828", "Pd 1.994 0.004 42.726", "Pd 4.018 6.014 38.901", "Pd 1.994 6.014 40.792", "Pd 0.006 6.014 42.709", "Pd 8.005 4.010 44.576", "Pd 6.001 4.010 46.434", "Pd 4.000 4.010 48.311", "Pd 1.995 4.010 50.174", "Pd 8.005 4.010 52.024", "Pd 6.000 4.010 53.895", "Pd 6.001 2.007 44.566", "Pd 4.003 2.007 46.442", "Pd 1.994 2.007 48.308", "Pd 8.005 2.006 50.171", "Pd 6.001 2.006 52.024", "Pd 3.997 2.006 53.895", "Pd 8.005 0.003 44.576", "Pd 6.001 0.003 46.434", "Pd 4.000 0.003 48.311", "Pd 1.995 0.003 50.174", "Pd 8.005 0.003 52.024", "Pd 6.000 0.003 53.895", "Pd 6.001 6.014 44.566", "Pd 4.003 6.014 46.442", "Pd 1.994 6.014 48.308", "Pd 8.005 6.014 50.171", "Pd 6.001 6.013 52.024", "Pd 3.997 6.013 53.895", "Pd 3.998 4.010 44.576", "Pd 1.994 4.010 46.443", "Pd 8.003 4.010 48.311", "Pd 6.002 4.010 50.176", "Pd 3.998 4.010 52.024", "Pd 1.993 4.010 53.895", "Pd 1.994 2.007 44.590", "Pd 8.000 2.007 46.442", "Pd 6.002 2.007 48.309", "Pd 3.998 2.006 50.171", "Pd 1.994 2.006 52.024", "Pd 8.004 2.006 53.895", "Pd 3.998 0.003 44.576", "Pd 1.994 0.003 46.443", "Pd 8.003 0.003 48.311", "Pd 6.002 0.003 50.176", "Pd 3.998 0.003 52.024", "Pd 1.993 0.003 53.895", "Pd 1.994 6.014 44.590", "Pd 8.000 6.014 46.442", "Pd 6.002 6.014 48.309", "Pd 3.998 6.014 50.171", "Pd 1.994 6.013 52.024", "Pd 8.004 6.013 53.895"], "doped": ["As 1.993 0.056 7.361", "Ga 4.170 4.029 8.967", "As 3.997 6.028 10.380", "Ga 6.001 1.988 11.798", "As 6.002 4.011 13.200", "Ga 8.014 0.006 14.633", "As 8.006 2.010 16.051", "As 1.992 3.876 7.749", "Ga 3.823 0.022 8.968", "As 3.997 2.021 10.381", "Ga 6.001 6.035 11.800", "As 6.002 0.005 13.231", "Ga 7.996 4.013 14.634", "As 8.005 6.017 16.051", "As 6.001 7.883 7.750", "Ga 7.829 4.029 8.968", "As 8.004 6.028 10.381", "Ga 1.994 2.028 11.800", "As 1.995 4.012 13.232", "Ga 3.989 0.006 14.633", "As 3.999 2.010 16.051", "As 6.000 4.062 7.361", "Ga 0.164 0.022 8.968", "As 8.005 2.021 10.381", "Ga 1.994 5.995 11.798", "As 1.994 0.004 13.201", "Ga 4.007 4.013 14.634", "As 4.000 6.017 16.051", "H 1.991 6.561 7.240", "H 1.995 4.652 6.463", "H 1.991 2.508 7.118", "H 6.002 6.514 7.120", "H 6.001 0.644 6.463", "H 6.000 2.554 7.240", "Ga 1.996 6.015 17.468", "As 1.996 0.006 18.883", "Ga 4.000 4.014 20.305", "As 3.999 6.018 21.722", "Ga 6.004 2.010 23.136", "As 6.005 4.014 24.552", "Ga 8.003 0.008 25.977", "As 7.999 2.012 27.395", "Ga 1.999 6.018 28.792", "As 1.998 0.008 30.202", "Ga 3.975 4.015 31.657", "Ga 1.996 2.012 17.468", "As 1.996 4.014 18.887", "Ga 3.998 0.007 20.304", "As 3.998 2.010 21.722", "Ga 6.004 6.018 23.136", "As 6.005 0.007 24.552", "Ga 8.002 4.015 25.976", "As 7.999 6.018 27.395", "Ga 1.999 2.011 28.792", "As 2.003 4.015 30.202", "Ga 3.974 0.008 31.649", "Ga 6.003 6.020 17.470", "As 6.003 0.007 18.890", "Ga 8.007 4.014 20.304", "As 8.009 6.017 21.722", "Ga 1.997 2.011 23.144", "As 1.997 4.014 24.563", "Ga 4.007 0.007 25.974", "As 4.011 2.011 27.392", "Ga 6.003 6.018 28.830", "As 6.003 0.008 30.255", "Ga 0.022 4.014 31.640", "Ga 6.002 2.008 17.469", "As 6.003 4.013 18.886", "Ga 8.009 0.007 20.304", "As 8.010 2.010 21.722", "Ga 1.997 6.018 23.144", "As 1.997 0.007 24.563", "Ga 4.007 4.015 25.975", "As 4.011 6.018 27.392", "Ga 6.003 2.012 28.830", "As 6.002 4.015 30.256", "Ga 0.020 0.008 31.645", "As 3.954 6.023 33.074", "Ga 6.014 2.020 34.391", "As 5.993 4.015 35.785", "Ge 7.858 0.003 37.452", "Pd 1.984 4.012 38.714", "Pd 0.042 4.012 40.791", "Pd 6.002 4.012 42.705", "Pd 7.970 2.000 38.856", "Pd 5.995 2.027 40.865", "Pd 3.974 2.011 42.711", "As 3.955 2.006 33.074", "Ga 6.013 6.009 34.390", "As 6.012 0.007 35.770", "Ga 7.876 4.012 37.357", "Pd 2.005 0.010 38.727", "Pd 0.053 0.005 40.827", "Pd 5.999 0.005 42.693", "Pd 7.974 6.024 38.856", "Pd 5.995 5.998 40.867", "Pd 3.973 6.013 42.711", "As 0.042 6.015 33.059", "Ga 1.991 2.013 34.581", "As 1.990 4.012 36.011", "Ga 4.137 0.005 37.391", "Pd 5.995 4.016 38.995", "Pd 3.935 4.012 40.819", "Pd 1.981 4.011 42.717", "Pd 4.016 2.011 38.887", "Pd 1.987 2.017 40.779", "Pd 0.002 2.012 42.707", "As 0.043 2.014 33.059", "Ga 1.990 6.013 34.581", "As 1.979 0.006 36.014", "Ga 4.112 4.014 37.373", "Pd 5.984 0.005 39.061", "Pd 3.923 0.006 40.832", "Pd 1.985 0.005 42.726", "Pd 4.013 6.015 38.889", "Pd 1.986 6.008 40.779", "Pd 0.002 6.012 42.707", "Pd 8.002 4.012 44.580", "Pd 5.997 4.011 46.434", "Pd 3.997 4.011 48.311", "Pd 1.993 4.010 50.173", "Pd 8.005 4.010 52.024", "Pd 6.000 4.010 53.895", "Pd 5.997 2.008 44.560", "Pd 4.000 2.007 46.440", "Pd 1.992 2.006 48.309", "Pd 8.003 2.007 50.171", "Pd 6.001 2.006 52.024", "Pd 3.997 2.006 53.895", "Pd 8.000 0.005 44.577", "Pd 5.996 0.004 46.431", "Pd 3.998 0.004 48.310", "Pd 1.993 0.003 50.173", "Pd 8.005 0.003 52.024", "Pd 6.000 0.003 53.895", "Pd 5.997 6.015 44.560", "Pd 4.000 6.015 46.440", "Pd 1.992 6.015 48.308", "Pd 8.003 6.013 50.171", "Pd 6.001 6.013 52.024", "Pd 3.997 6.013 53.895", "Pd 3.989 4.012 44.576", "Pd 1.991 4.011 46.446", "Pd 8.000 4.011 48.309", "Pd 6.001 4.010 50.176", "Pd 3.998 4.010 52.024", "Pd 1.993 4.010 53.895", "Pd 1.988 2.010 44.589", "Pd 7.995 2.006 46.443", "Pd 5.998 2.006 48.309", "Pd 3.997 2.007 50.172", "Pd 1.994 2.006 52.024", "Pd 8.004 2.006 53.895", "Pd 3.991 0.005 44.572", "Pd 1.991 0.004 46.443", "Pd 8.000 0.004 48.311", "Pd 6.000 0.003 50.176", "Pd 3.998 0.003 52.024", "Pd 1.993 0.003 53.895", "Pd 1.988 6.013 44.589", "Pd 7.995 6.016 46.442", "Pd 5.998 6.015 48.309", "Pd 3.997 6.013 50.173", "Pd 1.994 6.013 52.024", "Pd 8.004 6.013 53.895"]}, "notes_on_the_results": {"warnings": ["In r²SCAN a site about halfway to the interior of GaAs differs from the like site there by −0.20 eV, so that reference depends on its depth or its neighbours."]}, "run_times": ["r²SCAN relaxation in our DFT code, 14 runs (166 atoms): 561 to 1,522 s each on 16 vCPUs (AMD EPYC).", "search of the dopant's sites with the learned potential PET-MAD (166 atoms): 218 s on 16 vCPUs (AMD EPYC).", "run in our DFT code that needed a larger machine (166 atoms): 1,135 s on 16 vCPUs (AMD EPYC).", "r²SCAN relaxation in our DFT code, 4 runs (166 to 332 atoms): 666 to 1,112 s each on 32 vCPUs (AMD EPYC).", "r²SCAN single point in our DFT code, 8 runs (166 atoms): 336 to 947 s each on 32 vCPUs (AMD EPYC).", "HSE06 single point in our DFT code, 8 runs (166 atoms): 505 to 618 s each on 32 vCPUs (AMD EPYC).", "r²SCAN single point in our DFT code, 8 runs (166 atoms): 162 to 252 s each on 16 vCPUs (AMD EPYC).", "run in our DFT code that needed a larger machine, 3 runs (332 atoms): 347 to 1,267 s each on 32 vCPUs (AMD EPYC).", "run in our DFT code that needed a larger machine (332 atoms): 248 s on 60 vCPUs (AMD EPYC).", "r²SCAN single point in our DFT code, 3 runs (332 atoms): 554 to 844 s each on 60 vCPUs (AMD EPYC, Intel Xeon).", "r²SCAN band edges of a bulk crystal in our DFT code, 2 runs (2 atoms): 5 to 7 s each on 16 vCPUs (AMD EPYC).", "HSE06 band edges of a bulk crystal in our DFT code (2 atoms): 8 s on 16 vCPUs (AMD EPYC)."]}